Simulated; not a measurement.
{"formula": "Ag2Al2Se3S", "space_group": "C2", "property": "point defect", "of": {"defect": "N on Se's site", "site": ["Se", "4c", 0.2539, 0.7348, 0.7204]}, "method": {"name": "r²SCAN supercell at one k-point, searched from several starting structures in PBEsol, corrected for its size, and set against HSE06's band edges", "program": "VASP 6.6.1, with our DFT code for the band edges and the permittivity, and pydefect 0.10.1 for the correction", "known_error": "Twenty-four acceptors' levels were 0.26 eV from measured ones on average, and mostly too deep, and localised holes were up to 0.8 eV too deep; formation energies were 0.5 eV off for Schottky and Frenkel pairs, nearly all in halides, and a like calculation of neutral oxygen vacancies was 0.8 eV off."}, "notes": ["Charges from +1 to −1 were calculated, in a supercell of 48 atoms whose images lie 10.9 Å apart. There, at one mean-value k-point, away from Γ, VASP relaxed nine defect structures with PBEsol, and then, with r²SCAN, the best at each charge that the defect held. A relaxation stops, often at its first step in the second functional, once it is predicted to gain under 4 meV more in the first or 8 meV in the second, and that gain is counted. One that runs out of steps may have up to 50 meV left. The size correction (after Kumagai and Oba) uses a static permittivity of 8.0 to 8.5 by axis. Of two sites it is on the one that is lowest at a charge of −1, by 0.03 eV in PBEsol. Its other charges were started only there, and on another site its levels may differ.", "N₂ is taken as no richer than at 1000 K and 1 bar, and all else is at 0 K.", "The remaining notes are on the crystal's structure and ground state.", "r²SCAN puts Cu's and Ag's filled d levels too high, so such a compound's gap is typically 0.6 to 1.1 eV too narrow, and can close."], "caution": "Some of these results are doubtful; see the notes after them.", "values": {"host_band_gap_eV": 2.5, "stable_charges": [0, -1], "further_charges_may_be_stable": true, "transition_levels": [{"charges": "0/-1", "above_valence_band_eV": 0.55, "below_conduction_band_eV": 1.95, "kind": "hole localised at the defect"}], "formation_energy_with_fermi_level_at_valence_band_top_eV": {"0": 2.84, "-1": 3.38}, "formation_energy_with_fermi_level_in_mid_gap_eV": 2.13, "growth_for_these_energies": {"favours_the_defect": "most", "chemical_potentials_from_elements_at_0_K_eV": {"N": -1.03, "Se": -0.34}, "in_equilibrium_with": ["N₂ gas at 1000 K and 1 bar", "solid AgAlSe₂ from the Materials Project", "solid AlN from the Materials Project", "solid Ag₉AlSe₆ from the Materials Project"]}, "unpaired_electrons": {"0": 1, "-1": 0}}, "structure": {"cell": {"a": 12.223, "b": 5.982, "c": 5.883, "beta": 118.28}, "sites": [["Ag", "4c", 0.1158, 0, 0.8415], ["Al", "4c", 0.1233, 0.489, 0.3775], ["Se", "2a", 0, 0.7069, 0], ["Se", "4c", 0.2539, 0.7348, 0.7204], ["S", "2b", 0, 0.296, 0.5]], "relaxed_in": "r²SCAN", "starting_structure": "a calculated one from the Open Quantum Materials Database"}, "ground_state": {"method": "r²SCAN", "program": "our DFT code", "energy_above_hull_meV_per_atom": 3, "magnetic_order": "none"}, "notes_on_the_results": {"notes": ["Aligned by the mean electrostatic potential, HSE06's valence-band top lies 0.45 eV below r²SCAN's, and its conduction-band bottom 0.11 eV above r²SCAN's, whose gap is 1.95 eV with the supercell's settings. Unless it is said below, a deep level stays put while those edges move, so its depth changes by that edge's shift.", "At the level (0/−1) the hole is localised on and around one Ag (one with 1 N, 1 S and 2 Se neighbours). Its energy is taken from the orbital that it empties, in the distorted cell with that orbital filled, since r²SCAN would spread it out, and moves with the valence-band top from r²SCAN to HSE06. In our tests holes that spread this far over their neighbours came out 0.2 to 0.3 eV too deep in a cell of the usual size. It isn't known whether the defect can turn positive, since no starting structure put a second hole into the first one's distortion.", "At a charge of −1, it has 2 Al at 1.80 Å and 2 Ag at 2.27 Å, where Se had 2 Al at 2.39 Å and 2 Ag at 2.65 to 2.69 Å, and lies 0.4 Å off the site, and 2 Ag atoms have moved 0.6 to 0.7 Å towards the defect's site. At a charge of 0 the defect has the localised hole. 26% of its orbital is on one Ag, with 23% on one N, 19% on another Ag and 8% on one Se nearby. The first Ag's bond to N, of 2.28 Å, shortens by 0.04 Å, its bond to S, of 2.65 Å, lengthens by 0.12 Å, and its 2 bonds to Se, of 2.87 Å, shorten by between 0.06 and 0.09 Å. The Ag moves 0.19 Å relative to those neighbours.", "These energies put the crystal 3 meV per atom above its competing phases of other formulas, which is within the functional's error, so it is taken as level with them, which narrows the chemical potentials' range or fixes them.", "The following capture's numbers are only for information, and aren't settled, since the carrier is loosely trapped, and in GaN such a one's emission came out 0.8 eV too low. At a charge of 0 the defect can capture an electron from the conduction-band bottom, which frees 1.95 eV. The atoms then move, by 3.3 amu^½ Å in mass-weighted distance, and give 0.22 eV to phonons, so the emission peaks at 1.74 eV. Of that relaxation, 0.09 eV is the correction for the cell's size, mostly for the ions' polarisation beyond it. The motion and its forces are only those within the cell. By the forces that set off that motion, the phonons' mean energy is 50 meV, and so the Huang–Rhys factor is 4.3. That makes the band 0.25 eV wide at half its height in the cold, and 0.28 eV at 300 K. The two states' parabolas cross 3.5 eV up, which is the classical barrier to capture without light. Any error in HSE06's gap passes into these energies.", "At a charge of +1 at least one starting structure didn't settle, or rearranged the whole cell, and is left out.", "Only the nearest neighbours are listed, so longer bonds may be left out. HSE06 often makes so wide a gap too narrow, by a few tenths of an eV or, in the widest, by over 2 eV, so levels may lie further from one edge or both than is given, and one just inside the true gap may be missed. The edges' error also passes into the formation energies of charged states, and of those with a shallow or localised carrier."]}, "run_times": {"this_property": ["Our DFT code, r²SCAN single point (8 atoms, 60 k-points): 11 s on 4 vCPUs (AMD EPYC).", "Our DFT code, HSE06 single point with band energies (8 atoms, 60 k-points, bands at 3 k-points): 76 s on 16 vCPUs (AMD EPYC).", "Our DFT code, r²SCAN single point with band energies (8 atoms, 5×5×5 k-mesh, bands at 4 k-points): 15 s on 4 vCPUs (AMD EPYC).", "Our DFT code, r²SCAN DFPT Γ-point phonons, permittivity and Born charges with their ground state (8 atoms, 75 k-points, further k-points of its own for the field's response): 47 s on 16 vCPUs (AMD EPYC).", "pydefect, finite-size charge corrections, 14 runs: 2 to 3 s each on 4 vCPUs (AMD EPYC), summing to 39 s.", "Its runs, timed or not, include those on the perfect crystal, and any on an element, but not those behind its hull of competing phases."]}}